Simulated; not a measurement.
{"formula": "TaNbInC", "space_group": "P-6m2", "property": "optical response and colour of a metal", "method": {"name": "r²SCAN", "program": "dft", "known_error": "In our tests on 21 metals, its reflectance near 633 nm missed the measured one by 4 percentage points in the median, but by 19 to 28 in copper, TiN and AuAl₂, and in an earlier test by 38 in VN."}, "notes": ["The spectrum is that of independent particles, without local fields or spin–orbit coupling. The free electrons' damping isn't calculated, but taken as 0.1 eV. The transitions between bands are smeared by 0.1 eV, and their lifetimes, which would smooth peaks and dips, are left out.", "A reflectance is a flat surface's at normal incidence, and the colour is that of its mirror reflection in daylight. They and ε are means over polarisations. The film is free-standing and has that mean ε, and the sunlight is AM1.5G. The sphere is far smaller than the wavelength, and a value for a range is a mean over photon energy. The dip is the lowest clear local minimum from 390 to 750 nm, and its place is only rough.", "The lowest plasmon is taken as the first energy at which ε₁ rises through zero with an ε₂ under 2, or under 5 if that zero is sharp. The strongest peak of energy loss can lie far higher. Over 8 eV ε₁ often grazes zero, so the plasmon can be many eV wide, and another zero could have counted. Its energy hasn't been tested against measurement."], "values": {"unscreened_plasma_energy_of_free_electrons_eV": 4.34, "least_unscreened_plasma_energy_over_polarisations_eV": 3.03, "polarisation_of_plasmon_and_onset": "across c", "lowest_plasmon_eV": 17.77, "interband_onset_eV": null, "reflectance_percent": {"450 nm": 49, "550 nm": 46, "633 nm": 46, "650 nm": 46}, "permittivity_at_633_nm": {"ε1": 8.7, "ε2": 16}, "dip_in_reflectance": {"wavelength_nm": 720, "reflectance_percent": 45}, "interband_ε2": {"0.5 eV": 24, "0.75 eV": 24, "1 eV": 37, "1.25 eV": 24, "1.5 eV": 14, "2 eV": 16, "3 eV": 20, "5 eV": 12}, "colour_CIELAB": {"L*": 73, "a*": 2, "b*": -3, "C*": 4}, "sunlight_absorbed_by_an_opaque_piece_percent": 47, "daylight_through_a_10_nm_film_percent": 25, "width_of_hyperbolic_range_eV": 0.0, "absorption_of_a_small_sphere_in_water_um2_per_um3": {"400 to 700 nm": 11, "700 to 1350 nm": 6.1}, "mean_interband_ε2_from_800_to_2500_nm": 26}, "structure": {"cell": {"a": 3.165, "c": 14.447}, "sites": [["Ta", "2g", 0, 0, 0.3336], ["Nb", "2h", "1/3", "2/3", 0.1677], ["In", "1a", 0, 0, 0], ["In", "1d", "1/3", "2/3", 0.5], ["C", "2i", "2/3", "1/3", 0.2519]], "relaxed_in": "r²SCAN", "starting_structure": "a calculated one from the Open Quantum Materials Database"}, "ground_state": {"method": "r²SCAN", "program": "dft", "energy_above_hull_meV_per_atom": 27, "magnetic_order": "none"}, "notes_on_the_results": {"notes": ["The free electrons' plasma energy is 4.34 eV (4.9 across c and 3.0 along c). The plasmon is given for light polarised across c, where the crystal conducts best. That polarisation's ε₁ first rises through zero at 0.86 eV, but with an ε₂ of 32 that is too damped to count as a plasmon. The lowest zero that is sharp, or has little loss, is the plasmon at 17.77 eV.", "Up to 8 eV, the mean ε₂ of the transitions between bands has local peaks of 37 at 1.0 eV, 22 at 2.9 eV and 14 at 5.5 eV. For light polarised across c, the ε₂ of the transitions between bands is already over 1 at 0.3 eV, the lowest energy that is looked at, so no onset is given. A clear window, in which it stays under 1 just above the plasmon, is looked for only where the plasmon lies under 5 eV.", "At 633 nm, depending on the polarisation, it reflects 45% across c and 47% along c, a contrast of 3 points by the unrounded values.", "The absorption of a small sphere of it in water has no strong, clear peak between 0.5 and 5 eV, but rises to 34 μm² per μm³ by 5 eV. The sphere's plasmon needs ε₁ near −3.5 and a small ε₂.", "From 1.03 eV to 1.58 eV, ε₁ is negative for one polarisation and positive for another, and that is the widest of several such stretches. But to count as hyperbolic it has to be larger in size than ε₂ in both, and no such range is 0.05 eV wide. Within that stretch it comes nearest at 1.39 eV, where ε is −7.0 + 19i across c and 5.3 + 15i along c."]}, "run_times": {"this_property": ["r²SCAN single point with independent-particle optics (8 atoms, 588 k-points, 103 bands, k·p interpolation between the k-points): 64 s on 4 vCPUs (AMD EPYC)."]}}